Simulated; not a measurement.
{"material": "amorphous Zr₁O₁.₂₂N₀.₅₂ on 4H-SiC", "family": "amorphous insulators on GaN and silicon carbide", "design": {"channel": "4H-SiC", "host": "Zr", "guest": "Zr", "share": 0.3, "nitrogen": 0.3}, "what": "one periodic stack of amorphous Zr₁O₁.₂₂N₀.₅₂ and 4H-SiC(0001), with two interfaces", "formula": "Zr36C120H24N22O51Si120", "method": "Quenched from the melt with the learned potential PET-MAD, and partly relaxed in r²SCAN with the channel's inner planes held. The barriers use this stack's line-up, HSE06 edges for the channel, and dielectric-dependent PBE0 edges for the vibrating glass. The channel is two mirrored halves, whose backs are capped with hydrogen and face each other across a gap.", "check_against_measurements": {"summary": "Barriers for holes were compared with 18 photoemission values from three groups, mostly of simple oxides on GaN. A change of insulator within one group's values was 0.63 eV off, against 1.03 eV for predicting no change, but among the metal oxides alone it was hardly better than predicting no change. Barriers for electrons failed the same check (1.6 eV off, no better than no change), and oxynitrides, the interface's own dipole and the other properties are unchecked.", "properties": {"barrier for holes": {"bar": "missed, with an error in a change of 0.63 eV, where 0.5 was allowed and predicting no change gives 1.03", "least_change_taken_as_resolved": "0.65 eV"}}, "failed": {"barrier for electrons": "an error in a change of 1.63 eV, against a bar of 0.50 and 1.60 for predicting no change"}}, "known_limit": "Against 12 measured cases on GaN and SiC, ten of this method's conduction edges were within about 0.8 eV, as often high as low. MgO's was about 3 eV too low, and that of an oxide of Al and Ti 1.5 eV too high. So a change in the barrier for electrons between insulators was no better than predicting none.", "caveats": ["By our own rule, a cell is partly crystallised if its cations' strongest Bragg peak is over half a perfect crystal's. Glassy ones have 0.15 to 0.4 of it, and some lie between.", "The hybrid's gaps of these glasses can miss those of real films by about 2 eV either way. Silica's is 9.9 eV against a measured 8.9 (Afanas'ev and Stesmans, 2000), and MgO's barriers on GaN are 2.3 eV for holes and 0.1 for electrons, against a measured 1.2 and 2.8 (Supardan and colleagues, 2019)."], "quench_ps": 13.8, "partly_crystallised": false, "strongest_bragg_peak_of_the_cations": 0.452, "barriers_ev": {"electrons": -0.098, "holes": 0.902}, "r2scan_gap_at_one_k_point_ev": 2.573, "largest_force_left_ev_angstrom": 0.103, "structure_from_learned_potential": {"lattice_angstrom": [[9.228, 5.328, 0.0], [-9.228, 5.328, 0.0], [0.0, 0.0, 44.023]], "sites_fractional": [["Si", 0.003, 0.5032, 0.6244], ["Si", 0.1695, 0.8365, 0.621], ["Si", 0.999, 0.9989, 0.6204], ["Si", 0.1683, 0.3295, 0.6238], ["Si", 0.337, 0.6694, 0.6233], ["Si", 0.3332, 0.1669, 0.6226], ["Si", 0.5016, 0.5027, 0.622], ["Si", 0.6675, 0.8366, 0.6241], ["Si", 0.5022, 0.0035, 0.6225], ["Si", 0.668, 0.34, 0.621], ["Si", 0.8373, 0.67, 0.6245], ["Si", 0.8305, 0.1717, 0.6224], ["C", 0.1696, 0.6674, 0.6089], ["C", 0.3367, 0.0026, 0.608], ["C", 0.1671, 0.166, 0.6077], ["C", 0.3334, 0.5007, 0.6091], ["C", 0.5018, 0.8359, 0.6091], ["C", 0.4993, 0.3355, 0.6081], ["C", 0.6696, 0.6705, 0.6095], ["C", 0.8316, 0.003, 0.6088], ["C", 0.6654, 0.1706, 0.6078], ["C", 0.8373, 0.504, 0.6088], ["C", 0.0003, 0.8329, 0.6075], ["C", 0.0024, 0.3356, 0.6096], ["Si", 0.167, 0.6662, 0.5656], ["Si", 0.334, 0.0006, 0.5652], ["Si", 0.1668, 0.1668, 0.5651], ["Si", 0.333, 0.5, 0.5657], ["Si", 0.5002, 0.8335, 0.5656], ["Si", 0.4996, 0.3337, 0.5651], ["Si", 0.6675, 0.6677, 0.5659], ["Si", 0.8325, 0.0003, 0.5655], ["Si", 0.6663, 0.1673, 0.565], ["Si", 0.8345, 0.5012, 0.5656], ["Si", 0.9996, 0.8326, 0.565], ["Si", 0.0006, 0.334, 0.566], ["C", 0.1667, 0.5, 0.5511], ["C", 0.3333, 0.8333, 0.5511], ["C", 0.1667, 1.0, 0.5511], ["C", 0.3333, 0.3333, 0.5511], ["C", 0.5, 0.6667, 0.5511], ["C", 0.5, 0.1667, 0.5511], ["C", 0.6667, 0.5, 0.5511], ["C", 0.8333, 0.8333, 0.5511], ["C", 0.6667, 1.0, 0.5511], ["C", 0.8333, 0.3333, 0.5511], ["C", 0.0, 0.6667, 0.5511], ["C", 0.0, 0.1667, 0.5511], ["Si", 0.1667, 0.5, 0.5081], ["Si", 0.3333, 0.8333, 0.5081], ["Si", 0.1667, 1.0, 0.5081], ["Si", 0.3333, 0.3333, 0.5081], ["Si", 0.5, 0.6667, 0.5081], ["Si", 0.5, 0.1667, 0.5081], ["Si", 0.6667, 0.5, 0.5081], ["Si", 0.8333, 0.8333, 0.5081], ["Si", 0.6667, 1.0, 0.5081], ["Si", 0.8333, 0.3333, 0.5081], ["Si", 0.0, 0.6667, 0.5081], ["Si", 0.0, 0.1667, 0.5081], ["C", 0.1667, 0.6667, 0.4938], ["C", 0.3333, 0.0, 0.4938], ["C", 0.1667, 0.1667, 0.4938], ["C", 0.3333, 0.5, 0.4938], ["C", 0.5, 0.8333, 0.4938], ["C", 0.5, 0.3333, 0.4938], ["C", 0.6667, 0.6667, 0.4938], ["C", 0.8333, 0.0, 0.4938], ["C", 0.6667, 0.1667, 0.4938], ["C", 0.8333, 0.5, 0.4938], ["C", 0.0, 0.8333, 0.4938], ["C", 0.0, 0.3333, 0.4938], ["Si", 0.1667, 0.6667, 0.4509], ["Si", 0.3333, 0.0, 0.4509], ["Si", 0.1667, 0.1667, 0.4509], ["Si", 0.3333, 0.5, 0.4509], ["Si", 0.5, 0.8333, 0.4509], ["Si", 0.5, 0.3333, 0.4509], ["Si", 0.6667, 0.6667, 0.4509], ["Si", 0.8333, 0.0, 0.4509], ["Si", 0.6667, 0.1667, 0.4509], ["Si", 0.8333, 0.5, 0.4509], ["Si", 0.0, 0.8333, 0.4509], ["Si", 0.0, 0.3333, 0.4509], ["C", 1.0, 0.5, 0.4367], ["C", 0.1667, 0.8333, 0.4367], ["C", 0.0, 0.0, 0.4367], ["C", 0.1667, 0.3333, 0.4367], ["C", 0.3333, 0.6667, 0.4367], ["C", 0.3333, 0.1667, 0.4367], ["C", 0.5, 0.5, 0.4367], ["C", 0.6667, 0.8333, 0.4367], ["C", 0.5, 1.0, 0.4367], ["C", 0.6667, 0.3333, 0.4367], ["C", 0.8333, 0.6667, 0.4367], ["C", 0.8333, 0.1667, 0.4367], ["Si", 1.0, 0.5, 0.3937], ["Si", 0.1667, 0.8333, 0.3937], ["Si", 0.0, 0.0, 0.3937], ["Si", 0.1667, 0.3333, 0.3937], ["Si", 0.3333, 0.6667, 0.3937], ["Si", 0.3333, 0.1667, 0.3937], ["Si", 0.5, 0.5, 0.3937], ["Si", 0.6667, 0.8333, 0.3937], ["Si", 0.5, 1.0, 0.3937], ["Si", 0.6667, 0.3333, 0.3937], ["Si", 0.8333, 0.6667, 0.3937], ["Si", 0.8333, 0.1667, 0.3937], ["C", 0.1667, 0.6667, 0.3794], ["C", 0.3333, 0.0, 0.3794], ["C", 0.1667, 0.1667, 0.3794], ["C", 0.3333, 0.5, 0.3794], ["C", 0.5, 0.8333, 0.3794], ["C", 0.5, 0.3333, 0.3794], ["C", 0.6667, 0.6667, 0.3794], ["C", 0.8333, 0.0, 0.3794], ["C", 0.6667, 0.1667, 0.3794], ["C", 0.8333, 0.5, 0.3794], ["C", 0.0, 0.8333, 0.3794], ["C", 0.0, 0.3333, 0.3794], ["H", 0.1667, 0.6667, 0.3551], ["H", 0.3333, 0.0, 0.3551], ["H", 0.1667, 0.1667, 0.3551], ["H", 0.3333, 0.5, 0.3551], ["H", 0.5, 0.8333, 0.3551], ["H", 0.5, 0.3333, 0.3551], ["H", 0.6667, 0.6667, 0.3551], ["H", 0.8333, 0.0, 0.3551], ["H", 0.6667, 0.1667, 0.3551], ["H", 0.8333, 0.5, 0.3551], ["H", 0.0, 0.8333, 0.3551], ["H", 0.0, 0.3333, 0.3551], ["Si", 0.9938, 0.493, 0.0024], ["Si", 0.1642, 0.8299, 0.0003], ["Si", 0.9983, 0.0001, 0.0003], ["Si", 0.1646, 0.3296, 0.9987], ["Si", 0.333, 0.6633, 0.9991], ["Si", 0.3313, 0.1641, 0.9976], ["Si", 0.4969, 0.4959, 0.9993], ["Si", 0.6702, 0.8337, 0.002], ["Si", 0.4996, 0.9963, 0.9979], ["Si", 0.6631, 0.332, 0.9979], ["Si", 0.8298, 0.6651, 0.0006], ["Si", 0.8325, 0.1665, 0.9994], ["C", 0.1648, 0.6623, 0.014], ["C", 0.3334, 0.9981, 0.013], ["C", 0.1664, 0.1653, 0.0136], ["C", 0.3308, 0.4966, 0.0132], ["C", 0.499, 0.8313, 0.0136], ["C", 0.4973, 0.3302, 0.0134], ["C", 0.6628, 0.6632, 0.0147], ["C", 0.8344, 0.0021, 0.0147], ["C", 0.6646, 0.1651, 0.0127], ["C", 0.8291, 0.4971, 0.0144], ["C", 0.9981, 0.8328, 0.0141], ["C", 0.9991, 0.3294, 0.0144], ["Si", 0.1668, 0.6661, 0.0572], ["Si", 0.3339, 0.0003, 0.0565], ["Si", 0.1671, 0.1667, 0.0568], ["Si", 0.3328, 0.4993, 0.0568], ["Si", 0.4994, 0.8331, 0.0569], ["Si", 0.4995, 0.3325, 0.0566], ["Si", 0.6656, 0.6655, 0.0574], ["Si", 0.8339, 0.0009, 0.0575], ["Si", 0.6659, 0.1664, 0.0564], ["Si", 0.832, 0.4992, 0.0573], ["Si", 0.9998, 0.8335, 0.0572], ["Si", 0.0, 0.3322, 0.0574], ["C", 0.1667, 0.5, 0.0714], ["C", 0.3333, 0.8333, 0.0714], ["C", 0.1667, 1.0, 0.0714], ["C", 0.3333, 0.3333, 0.0714], ["C", 0.5, 0.6667, 0.0714], ["C", 0.5, 0.1667, 0.0714], ["C", 0.6667, 0.5, 0.0714], ["C", 0.8333, 0.8333, 0.0714], ["C", 0.6667, 1.0, 0.0714], ["C", 0.8333, 0.3333, 0.0714], ["C", 0.0, 0.6667, 0.0714], ["C", 0.0, 0.1667, 0.0714], ["Si", 0.1667, 0.5, 0.1144], ["Si", 0.3333, 0.8333, 0.1144], ["Si", 0.1667, 1.0, 0.1144], ["Si", 0.3333, 0.3333, 0.1144], ["Si", 0.5, 0.6667, 0.1144], ["Si", 0.5, 0.1667, 0.1144], ["Si", 0.6667, 0.5, 0.1144], ["Si", 0.8333, 0.8333, 0.1144], ["Si", 0.6667, 1.0, 0.1144], ["Si", 0.8333, 0.3333, 0.1144], ["Si", 0.0, 0.6667, 0.1144], ["Si", 0.0, 0.1667, 0.1144], ["C", 0.1667, 0.6667, 0.1287], ["C", 0.3333, 0.0, 0.1287], ["C", 0.1667, 0.1667, 0.1287], ["C", 0.3333, 0.5, 0.1287], ["C", 0.5, 0.8333, 0.1287], ["C", 0.5, 0.3333, 0.1287], ["C", 0.6667, 0.6667, 0.1287], ["C", 0.8333, 0.0, 0.1287], ["C", 0.6667, 0.1667, 0.1287], ["C", 0.8333, 0.5, 0.1287], ["C", 0.0, 0.8333, 0.1287], ["C", 0.0, 0.3333, 0.1287], ["Si", 0.1667, 0.6667, 0.1716], ["Si", 0.3333, 0.0, 0.1716], ["Si", 0.1667, 0.1667, 0.1716], ["Si", 0.3333, 0.5, 0.1716], ["Si", 0.5, 0.8333, 0.1716], ["Si", 0.5, 0.3333, 0.1716], ["Si", 0.6667, 0.6667, 0.1716], ["Si", 0.8333, 0.0, 0.1716], ["Si", 0.6667, 0.1667, 0.1716], ["Si", 0.8333, 0.5, 0.1716], ["Si", 0.0, 0.8333, 0.1716], ["Si", 0.0, 0.3333, 0.1716], ["C", 1.0, 0.5, 0.1858], ["C", 0.1667, 0.8333, 0.1858], ["C", 0.0, 0.0, 0.1858], ["C", 0.1667, 0.3333, 0.1858], ["C", 0.3333, 0.6667, 0.1858], ["C", 0.3333, 0.1667, 0.1858], ["C", 0.5, 0.5, 0.1858], ["C", 0.6667, 0.8333, 0.1858], ["C", 0.5, 1.0, 0.1858], ["C", 0.6667, 0.3333, 0.1858], ["C", 0.8333, 0.6667, 0.1858], ["C", 0.8333, 0.1667, 0.1858], ["Si", 1.0, 0.5, 0.2288], ["Si", 0.1667, 0.8333, 0.2288], ["Si", 0.0, 0.0, 0.2288], ["Si", 0.1667, 0.3333, 0.2288], ["Si", 0.3333, 0.6667, 0.2288], ["Si", 0.3333, 0.1667, 0.2288], ["Si", 0.5, 0.5, 0.2288], ["Si", 0.6667, 0.8333, 0.2288], ["Si", 0.5, 1.0, 0.2288], ["Si", 0.6667, 0.3333, 0.2288], ["Si", 0.8333, 0.6667, 0.2288], ["Si", 0.8333, 0.1667, 0.2288], ["C", 0.1667, 0.6667, 0.2431], ["C", 0.3333, 0.0, 0.2431], ["C", 0.1667, 0.1667, 0.2431], ["C", 0.3333, 0.5, 0.2431], ["C", 0.5, 0.8333, 0.2431], ["C", 0.5, 0.3333, 0.2431], ["C", 0.6667, 0.6667, 0.2431], ["C", 0.8333, 0.0, 0.2431], ["C", 0.6667, 0.1667, 0.2431], ["C", 0.8333, 0.5, 0.2431], ["C", 0.0, 0.8333, 0.2431], ["C", 0.0, 0.3333, 0.2431], ["H", 0.1667, 0.6667, 0.2674], ["H", 0.3333, 0.0, 0.2674], ["H", 0.1667, 0.1667, 0.2674], ["H", 0.3333, 0.5, 0.2674], ["H", 0.5, 0.8333, 0.2674], ["H", 0.5, 0.3333, 0.2674], ["H", 0.6667, 0.6667, 0.2674], ["H", 0.8333, 0.0, 0.2674], ["H", 0.6667, 0.1667, 0.2674], ["H", 0.8333, 0.5, 0.2674], ["H", 0.0, 0.8333, 0.2674], ["H", 0.0, 0.3333, 0.2674], ["Zr", 0.157, 0.1013, 0.6896], ["O", 0.3179, 0.9949, 0.9032], ["O", 0.5065, 0.9893, 0.9597], ["N", 0.6328, 0.8501, 0.8424], ["N", 0.9876, 0.0126, 0.8318], ["N", 0.3286, 0.1596, 0.9582], ["N", 0.841, 0.6706, 0.6643], ["Zr", 0.15, 0.4758, 0.8722], ["Zr", 0.327, 0.5002, 0.6894], ["Zr", 0.1237, 0.0943, 0.7953], ["Zr", 0.6829, 0.0397, 0.8712], ["N", 0.7694, 0.7575, 0.7851], ["O", 0.2837, 0.1647, 0.8417], ["N", 0.4996, 0.3373, 0.9055], ["N", 0.1731, 0.3184, 0.6631], ["N", 0.1501, 0.1543, 0.9074], ["O", 0.5842, 0.4901, 0.7729], ["O", 0.6638, 0.1741, 0.9044], ["O", 0.4307, 0.6462, 0.7815], ["Zr", 0.5999, 0.6862, 0.7485], ["O", 0.1625, 0.3215, 0.9609], ["O", 0.135, 0.5048, 0.7838], ["O", 0.9924, 0.9881, 0.6573], ["N", 0.1533, 0.4517, 0.7161], ["Zr", 0.1023, 0.0134, 0.8676], ["O", 0.3565, 0.6751, 0.6615], ["O", 0.4933, 0.854, 0.8946], ["Zr", 0.6778, 0.5392, 0.9317], ["O", 0.6665, 0.8433, 0.6623], ["N", 0.154, 0.8172, 0.9616], ["O", 0.1167, 0.9278, 0.77], ["O", 0.4526, 0.1415, 0.7731], ["O", 0.6045, 0.3385, 0.8291], ["O", 0.1719, 0.8372, 0.6578], ["O", 0.7587, 0.6336, 0.8551], ["O", 0.2712, 0.8058, 0.7121], ["O", 0.9428, 0.0878, 0.7766], ["Zr", 0.5262, 0.8036, 0.938], ["Zr", 0.2106, 0.6215, 0.7441], ["Zr", 0.6541, 0.5094, 0.6905], ["O", 0.8217, 0.0291, 0.8992], ["O", 0.5923, 0.6739, 0.9123], ["Zr", 0.3159, 0.9661, 0.7441], ["O", 0.8147, 0.1861, 0.6594], ["Zr", 0.0364, 0.7011, 0.6879], ["O", 0.8106, 0.2466, 0.7163], ["O", 0.4845, 0.5131, 0.833], ["O", 0.1376, 0.8422, 0.8507], ["N", 0.6824, 0.8905, 0.7232], ["Zr", 0.4859, 0.1576, 0.9307], ["Zr", 0.5074, 0.6679, 0.8689], ["O", 0.2983, 0.1368, 0.7243], ["Zr", 0.4526, 0.8211, 0.8081], ["Zr", 0.2914, 0.464, 0.8058], ["O", 0.0115, 0.3463, 0.9088], ["Zr", 0.4491, 0.335, 0.8596], ["O", 0.325, 0.1596, 0.6594], ["O", 0.1669, 0.6644, 0.8961], ["N", 0.8485, 0.5251, 0.9114], ["O", 0.5159, 0.0099, 0.6604], ["Zr", 0.9286, 0.7321, 0.7591], ["O", 0.4913, 0.4874, 0.9616], ["N", 0.2768, 0.2995, 0.7808], ["Zr", 0.3097, 0.8492, 0.8694], ["O", 0.9853, 0.4794, 0.9647], ["Zr", 0.5008, 0.857, 0.6954], ["N", 0.3249, 0.6693, 0.8454], ["Zr", 0.826, 0.343, 0.9295], ["O", 0.8444, 0.1787, 0.9616], ["N", 0.3255, 0.4518, 0.8851], ["O", 0.4152, 0.6792, 0.7225], ["O", 0.0215, 0.6314, 0.7342], ["O", 0.5212, 0.0331, 0.7203], ["Zr", 0.7923, 0.9317, 0.8099], ["N", 0.7674, 0.6791, 0.7234], ["O", 0.7778, 0.1874, 0.8383], ["O", 0.6648, 0.3522, 0.6586], ["O", 0.5035, 0.5052, 0.6598], ["N", 0.3341, 0.6647, 0.9588], ["Zr", 0.7047, 0.5581, 0.8122], ["N", 0.6628, 0.3346, 0.9584], ["Zr", 0.3205, 0.3458, 0.9271], ["Zr", 0.7912, 0.1, 0.7504], ["O", 0.998, 0.0082, 0.9623], ["O", 0.4701, 0.9879, 0.8388], ["O", 0.043, 0.8845, 0.7081], ["O", 0.0085, 0.5137, 0.6621], ["O", 0.6048, 0.3326, 0.7161], ["Zr", 0.6432, 0.1982, 0.6901], ["N", 0.7967, 0.2736, 0.7792], ["N", 0.9756, 0.1048, 0.7097], ["O", 0.8911, 0.5808, 0.7938], ["O", 0.3126, 0.8217, 0.7744], ["N", 0.9996, 0.8481, 0.9001], ["Zr", 0.9421, 0.6615, 0.875], ["O", 0.6857, 0.8462, 0.9651], ["N", 0.638, 0.9783, 0.7856], ["O", 0.9799, 0.5104, 0.8502], ["Zr", 0.9512, 0.4063, 0.8097], ["Zr", 0.1349, 0.9649, 0.9342], ["Zr", 0.9743, 0.1468, 0.9292], ["O", 0.8133, 0.6609, 0.9641], ["Zr", 0.6217, 0.1669, 0.8045], ["O", 0.469, 0.4769, 0.7187], ["Zr", 0.441, 0.3108, 0.7522], ["Zr", 0.9929, 0.2858, 0.691], ["O", 0.1059, 0.3586, 0.8323], ["Zr", 0.1442, 0.6469, 0.9418], ["Zr", 0.8376, 0.8763, 0.6949]]}, "structure_after_r2scan": {"lattice_angstrom": [[9.228, 5.328, 0.0], [-9.228, 5.328, 0.0], [0.0, 0.0, 44.023]], "sites_fractional": [["Si", 0.0024, 0.5033, 0.6242], ["Si", 0.1693, 0.8365, 0.6212], ["Si", 0.999, 0.9987, 0.6206], ["Si", 0.1681, 0.3292, 0.624], ["Si", 0.3368, 0.6697, 0.6232], ["Si", 0.3327, 0.1664, 0.6226], ["Si", 0.5018, 0.5025, 0.6219], ["Si", 0.6672, 0.836, 0.624], ["Si", 0.5021, 0.0032, 0.6225], ["Si", 0.6677, 0.3393, 0.6211], ["Si", 0.8368, 0.6693, 0.6247], ["Si", 0.8307, 0.1716, 0.6225], ["C", 0.1694, 0.6678, 0.6089], ["C", 0.3365, 0.0024, 0.6081], ["C", 0.1667, 0.1658, 0.6077], ["C", 0.3334, 0.5008, 0.6092], ["C", 0.5018, 0.8358, 0.609], ["C", 0.4993, 0.3351, 0.6081], ["C", 0.6695, 0.6702, 0.6094], ["C", 0.8319, 0.0029, 0.609], ["C", 0.6656, 0.1704, 0.6079], ["C", 0.8366, 0.5033, 0.6087], ["C", 0.0003, 0.833, 0.6076], ["C", 0.0023, 0.3356, 0.6097], ["Si", 0.167, 0.6663, 0.5657], ["Si", 0.334, 0.0005, 0.5653], ["Si", 0.1667, 0.1667, 0.5652], ["Si", 0.3329, 0.4999, 0.5657], ["Si", 0.5002, 0.8335, 0.5656], ["Si", 0.4995, 0.3334, 0.5652], ["Si", 0.6677, 0.6676, 0.5659], ["Si", 0.8326, 0.0004, 0.5656], ["Si", 0.6662, 0.1672, 0.5651], ["Si", 0.8344, 0.5011, 0.5657], ["Si", 0.9995, 0.8325, 0.5652], ["Si", 0.0006, 0.3339, 0.566], ["C", 0.1667, 0.5, 0.5511], ["C", 0.3333, 0.8333, 0.5511], ["C", 0.1667, 1.0, 0.5511], ["C", 0.3333, 0.3333, 0.5511], ["C", 0.5, 0.6667, 0.5511], ["C", 0.5, 0.1667, 0.5511], ["C", 0.6667, 0.5, 0.5511], ["C", 0.8333, 0.8333, 0.5511], ["C", 0.6667, 1.0, 0.5511], ["C", 0.8333, 0.3333, 0.5511], ["C", 0.0, 0.6667, 0.5511], ["C", 0.0, 0.1667, 0.5511], ["Si", 0.1667, 0.5, 0.5081], ["Si", 0.3333, 0.8333, 0.5081], ["Si", 0.1667, 1.0, 0.5081], ["Si", 0.3333, 0.3333, 0.5081], ["Si", 0.5, 0.6667, 0.5081], ["Si", 0.5, 0.1667, 0.5081], ["Si", 0.6667, 0.5, 0.5081], ["Si", 0.8333, 0.8333, 0.5081], ["Si", 0.6667, 1.0, 0.5081], ["Si", 0.8333, 0.3333, 0.5081], ["Si", 0.0, 0.6667, 0.5081], ["Si", 0.0, 0.1667, 0.5081], ["C", 0.1667, 0.6667, 0.4938], ["C", 0.3333, 0.0, 0.4938], ["C", 0.1667, 0.1667, 0.4938], ["C", 0.3333, 0.5, 0.4938], ["C", 0.5, 0.8333, 0.4938], ["C", 0.5, 0.3333, 0.4938], ["C", 0.6667, 0.6667, 0.4938], ["C", 0.8333, 0.0, 0.4938], ["C", 0.6667, 0.1667, 0.4938], ["C", 0.8333, 0.5, 0.4938], ["C", 0.0, 0.8333, 0.4938], ["C", 0.0, 0.3333, 0.4938], ["Si", 0.1667, 0.6667, 0.4509], ["Si", 0.3333, 0.0, 0.4509], ["Si", 0.1667, 0.1667, 0.4509], ["Si", 0.3333, 0.5, 0.4509], ["Si", 0.5, 0.8333, 0.4509], ["Si", 0.5, 0.3333, 0.4509], ["Si", 0.6667, 0.6667, 0.4509], ["Si", 0.8333, 0.0, 0.4509], ["Si", 0.6667, 0.1667, 0.4509], ["Si", 0.8333, 0.5, 0.4509], ["Si", 0.0, 0.8333, 0.4509], ["Si", 0.0, 0.3333, 0.4509], ["C", 1.0, 0.5, 0.4367], ["C", 0.1667, 0.8333, 0.4367], ["C", 0.0, 0.0, 0.4367], ["C", 0.1667, 0.3333, 0.4367], ["C", 0.3333, 0.6667, 0.4367], ["C", 0.3333, 0.1667, 0.4367], ["C", 0.5, 0.5, 0.4367], ["C", 0.6667, 0.8333, 0.4367], ["C", 0.5, 1.0, 0.4367], ["C", 0.6667, 0.3333, 0.4367], ["C", 0.8333, 0.6667, 0.4367], ["C", 0.8333, 0.1667, 0.4367], ["Si", 1.0, 0.5, 0.3937], ["Si", 0.1667, 0.8333, 0.3937], ["Si", 0.0, 0.0, 0.3937], ["Si", 0.1667, 0.3333, 0.3937], ["Si", 0.3333, 0.6667, 0.3937], ["Si", 0.3333, 0.1667, 0.3937], ["Si", 0.5, 0.5, 0.3937], ["Si", 0.6667, 0.8333, 0.3937], ["Si", 0.5, 1.0, 0.3937], ["Si", 0.6667, 0.3333, 0.3937], ["Si", 0.8333, 0.6667, 0.3937], ["Si", 0.8333, 0.1667, 0.3937], ["C", 0.1667, 0.6667, 0.3794], ["C", 0.3333, 0.0, 0.3794], ["C", 0.1667, 0.1667, 0.3794], ["C", 0.3333, 0.5, 0.3794], ["C", 0.5, 0.8333, 0.3794], ["C", 0.5, 0.3333, 0.3794], ["C", 0.6667, 0.6667, 0.3794], ["C", 0.8333, 0.0, 0.3794], ["C", 0.6667, 0.1667, 0.3794], ["C", 0.8333, 0.5, 0.3794], ["C", 0.0, 0.8333, 0.3794], ["C", 0.0, 0.3333, 0.3794], ["H", 0.1667, 0.6667, 0.3551], ["H", 0.3333, 0.0, 0.3551], ["H", 0.1667, 0.1667, 0.3551], ["H", 0.3333, 0.5, 0.3551], ["H", 0.5, 0.8333, 0.3551], ["H", 0.5, 0.3333, 0.3551], ["H", 0.6667, 0.6667, 0.3551], ["H", 0.8333, 0.0, 0.3551], ["H", 0.6667, 0.1667, 0.3551], ["H", 0.8333, 0.5, 0.3551], ["H", 0.0, 0.8333, 0.3551], ["H", 0.0, 0.3333, 0.3551], ["Si", 0.9943, 0.4934, 0.0023], ["Si", 0.1643, 0.8296, 0.0004], ["Si", 0.9984, 0.9998, 0.0006], ["Si", 0.1651, 0.3293, 0.999], ["Si", 0.3334, 0.6632, 0.9991], ["Si", 0.3318, 0.164, 0.9979], ["Si", 0.4973, 0.4957, 0.9996], ["Si", 0.67, 0.8334, 0.0018], ["Si", 0.4998, 0.9964, 0.9982], ["Si", 0.6639, 0.3322, 0.9978], ["Si", 0.83, 0.665, 0.0007], ["Si", 0.8328, 0.1665, 0.9995], ["C", 0.1651, 0.6622, 0.0141], ["C", 0.3335, 0.9977, 0.0131], ["C", 0.1665, 0.1649, 0.0139], ["C", 0.3313, 0.4967, 0.0134], ["C", 0.4994, 0.8312, 0.0138], ["C", 0.4981, 0.3304, 0.0135], ["C", 0.6633, 0.6635, 0.0147], ["C", 0.8342, 0.0016, 0.0147], ["C", 0.6651, 0.1652, 0.0128], ["C", 0.83, 0.4976, 0.0144], ["C", 0.9981, 0.8325, 0.0141], ["C", 0.9996, 0.3299, 0.0145], ["Si", 0.1667, 0.6659, 0.0572], ["Si", 0.3338, 0.0001, 0.0565], ["Si", 0.1671, 0.1665, 0.0568], ["Si", 0.3329, 0.4993, 0.0567], ["Si", 0.4994, 0.8329, 0.0569], ["Si", 0.4996, 0.3325, 0.0565], ["Si", 0.6655, 0.6655, 0.0573], ["Si", 0.8338, 0.0009, 0.0574], ["Si", 0.6661, 0.1664, 0.0564], ["Si", 0.8319, 0.4991, 0.0572], ["Si", 0.9997, 0.8334, 0.0571], ["Si", 0.0001, 0.3322, 0.0573], ["C", 0.1667, 0.5, 0.0714], ["C", 0.3333, 0.8333, 0.0714], ["C", 0.1667, 1.0, 0.0714], ["C", 0.3333, 0.3333, 0.0714], ["C", 0.5, 0.6667, 0.0714], ["C", 0.5, 0.1667, 0.0714], ["C", 0.6667, 0.5, 0.0714], ["C", 0.8333, 0.8333, 0.0714], ["C", 0.6667, 1.0, 0.0714], ["C", 0.8333, 0.3333, 0.0714], ["C", 0.0, 0.6667, 0.0714], ["C", 0.0, 0.1667, 0.0714], ["Si", 0.1667, 0.5, 0.1144], ["Si", 0.3333, 0.8333, 0.1144], ["Si", 0.1667, 1.0, 0.1144], ["Si", 0.3333, 0.3333, 0.1144], ["Si", 0.5, 0.6667, 0.1144], ["Si", 0.5, 0.1667, 0.1144], ["Si", 0.6667, 0.5, 0.1144], ["Si", 0.8333, 0.8333, 0.1144], ["Si", 0.6667, 1.0, 0.1144], ["Si", 0.8333, 0.3333, 0.1144], ["Si", 0.0, 0.6667, 0.1144], ["Si", 0.0, 0.1667, 0.1144], ["C", 0.1667, 0.6667, 0.1287], ["C", 0.3333, 0.0, 0.1287], ["C", 0.1667, 0.1667, 0.1287], ["C", 0.3333, 0.5, 0.1287], ["C", 0.5, 0.8333, 0.1287], ["C", 0.5, 0.3333, 0.1287], ["C", 0.6667, 0.6667, 0.1287], ["C", 0.8333, 0.0, 0.1287], ["C", 0.6667, 0.1667, 0.1287], ["C", 0.8333, 0.5, 0.1287], ["C", 0.0, 0.8333, 0.1287], ["C", 0.0, 0.3333, 0.1287], ["Si", 0.1667, 0.6667, 0.1716], ["Si", 0.3333, 0.0, 0.1716], ["Si", 0.1667, 0.1667, 0.1716], ["Si", 0.3333, 0.5, 0.1716], ["Si", 0.5, 0.8333, 0.1716], ["Si", 0.5, 0.3333, 0.1716], ["Si", 0.6667, 0.6667, 0.1716], ["Si", 0.8333, 0.0, 0.1716], ["Si", 0.6667, 0.1667, 0.1716], ["Si", 0.8333, 0.5, 0.1716], ["Si", 0.0, 0.8333, 0.1716], ["Si", 0.0, 0.3333, 0.1716], ["C", 1.0, 0.5, 0.1858], ["C", 0.1667, 0.8333, 0.1858], ["C", 0.0, 0.0, 0.1858], ["C", 0.1667, 0.3333, 0.1858], ["C", 0.3333, 0.6667, 0.1858], ["C", 0.3333, 0.1667, 0.1858], ["C", 0.5, 0.5, 0.1858], ["C", 0.6667, 0.8333, 0.1858], ["C", 0.5, 1.0, 0.1858], ["C", 0.6667, 0.3333, 0.1858], ["C", 0.8333, 0.6667, 0.1858], ["C", 0.8333, 0.1667, 0.1858], ["Si", 1.0, 0.5, 0.2288], ["Si", 0.1667, 0.8333, 0.2288], ["Si", 0.0, 0.0, 0.2288], ["Si", 0.1667, 0.3333, 0.2288], ["Si", 0.3333, 0.6667, 0.2288], ["Si", 0.3333, 0.1667, 0.2288], ["Si", 0.5, 0.5, 0.2288], ["Si", 0.6667, 0.8333, 0.2288], ["Si", 0.5, 1.0, 0.2288], ["Si", 0.6667, 0.3333, 0.2288], ["Si", 0.8333, 0.6667, 0.2288], ["Si", 0.8333, 0.1667, 0.2288], ["C", 0.1667, 0.6667, 0.2431], ["C", 0.3333, 0.0, 0.2431], ["C", 0.1667, 0.1667, 0.2431], ["C", 0.3333, 0.5, 0.2431], ["C", 0.5, 0.8333, 0.2431], ["C", 0.5, 0.3333, 0.2431], ["C", 0.6667, 0.6667, 0.2431], ["C", 0.8333, 0.0, 0.2431], ["C", 0.6667, 0.1667, 0.2431], ["C", 0.8333, 0.5, 0.2431], ["C", 0.0, 0.8333, 0.2431], ["C", 0.0, 0.3333, 0.2431], ["H", 0.1667, 0.6667, 0.2674], ["H", 0.3333, 0.0, 0.2674], ["H", 0.1667, 0.1667, 0.2674], ["H", 0.3333, 0.5, 0.2674], ["H", 0.5, 0.8333, 0.2674], ["H", 0.5, 0.3333, 0.2674], ["H", 0.6667, 0.6667, 0.2674], ["H", 0.8333, 0.0, 0.2674], ["H", 0.6667, 0.1667, 0.2674], ["H", 0.8333, 0.5, 0.2674], ["H", 0.0, 0.8333, 0.2674], ["H", 0.0, 0.3333, 0.2674], ["Zr", 0.1575, 0.0993, 0.6899], ["O", 0.3186, 0.9947, 0.9033], ["O", 0.5058, 0.9894, 0.9601], ["N", 0.6351, 0.851, 0.8423], ["N", 0.9869, 0.0087, 0.8322], ["N", 0.3302, 0.159, 0.9585], ["N", 0.8409, 0.6699, 0.6645], ["Zr", 0.151, 0.4746, 0.8717], ["Zr", 0.328, 0.5002, 0.6889], ["Zr", 0.1287, 0.0926, 0.7961], ["Zr", 0.6861, 0.0407, 0.8714], ["N", 0.7686, 0.7552, 0.7849], ["O", 0.2793, 0.1612, 0.8413], ["N", 0.498, 0.3348, 0.9058], ["N", 0.1728, 0.3178, 0.6634], ["N", 0.151, 0.1535, 0.9083], ["O", 0.583, 0.4897, 0.7728], ["O", 0.665, 0.1723, 0.9049], ["O", 0.4301, 0.6456, 0.7814], ["Zr", 0.6012, 0.6875, 0.7485], ["O", 0.1638, 0.3209, 0.9613], ["O", 0.1373, 0.5065, 0.7836], ["O", 0.9926, 0.9885, 0.6575], ["N", 0.1551, 0.4513, 0.7161], ["Zr", 0.1008, 0.0122, 0.8684], ["O", 0.3553, 0.6747, 0.6613], ["O", 0.4964, 0.8564, 0.8945], ["Zr", 0.6791, 0.5395, 0.9318], ["O", 0.6655, 0.841, 0.6621], ["N", 0.1548, 0.8157, 0.9617], ["O", 0.1177, 0.925, 0.7702], ["O", 0.4546, 0.1418, 0.773], ["O", 0.6011, 0.3369, 0.8287], ["O", 0.172, 0.8377, 0.658], ["O", 0.7619, 0.6351, 0.8548], ["O", 0.273, 0.8054, 0.7123], ["O", 0.9464, 0.0849, 0.7769], ["Zr", 0.5258, 0.8031, 0.9379], ["Zr", 0.2129, 0.6221, 0.7439], ["Zr", 0.6529, 0.5077, 0.6905], ["O", 0.8288, 0.0328, 0.8986], ["O", 0.5881, 0.67, 0.9123], ["Zr", 0.3187, 0.9668, 0.7445], ["O", 0.8158, 0.1865, 0.6596], ["Zr", 0.037, 0.7008, 0.6877], ["O", 0.8119, 0.2451, 0.7167], ["O", 0.4871, 0.5143, 0.8329], ["O", 0.1381, 0.841, 0.851], ["N", 0.6823, 0.891, 0.7229], ["Zr", 0.4861, 0.1557, 0.9309], ["Zr", 0.5096, 0.6688, 0.8685], ["O", 0.2967, 0.1348, 0.7246], ["Zr", 0.4539, 0.8215, 0.8078], ["Zr", 0.293, 0.4632, 0.8056], ["O", 0.0166, 0.3503, 0.9096], ["Zr", 0.4431, 0.3333, 0.8601], ["O", 0.3243, 0.1593, 0.6595], ["O", 0.1691, 0.6636, 0.896], ["N", 0.8455, 0.5223, 0.9109], ["O", 0.5161, 0.0096, 0.6603], ["Zr", 0.9294, 0.7319, 0.759], ["O", 0.4922, 0.4878, 0.9619], ["N", 0.2774, 0.298, 0.7807], ["Zr", 0.3112, 0.85, 0.8695], ["O", 0.9871, 0.4812, 0.9646], ["Zr", 0.4991, 0.856, 0.6952], ["N", 0.3267, 0.6677, 0.8457], ["Zr", 0.8266, 0.3422, 0.9294], ["O", 0.8446, 0.178, 0.9619], ["N", 0.3267, 0.4459, 0.884], ["O", 0.4163, 0.6772, 0.722], ["O", 0.0233, 0.6324, 0.7341], ["O", 0.52, 0.0324, 0.72], ["Zr", 0.7946, 0.9295, 0.8099], ["N", 0.7659, 0.678, 0.7234], ["O", 0.7764, 0.1905, 0.839], ["O", 0.6644, 0.3508, 0.6588], ["O", 0.5037, 0.505, 0.6597], ["N", 0.3345, 0.6658, 0.959], ["Zr", 0.7019, 0.5551, 0.8122], ["N", 0.6647, 0.3356, 0.9582], ["Zr", 0.3231, 0.3464, 0.9277], ["Zr", 0.7969, 0.1001, 0.7508], ["O", 0.9986, 0.0068, 0.9626], ["O", 0.4694, 0.9869, 0.8386], ["O", 0.0401, 0.8828, 0.7083], ["O", 0.0081, 0.5148, 0.662], ["O", 0.6084, 0.3333, 0.7162], ["Zr", 0.6446, 0.1969, 0.6903], ["N", 0.7989, 0.2713, 0.7795], ["N", 0.9756, 0.1039, 0.71], ["O", 0.8899, 0.5787, 0.7937], ["O", 0.3135, 0.8206, 0.7745], ["N", 0.0015, 0.8456, 0.9005], ["Zr", 0.9426, 0.6602, 0.8747], ["O", 0.684, 0.8452, 0.9649], ["N", 0.639, 0.9768, 0.7852], ["O", 0.9836, 0.5111, 0.8504], ["Zr", 0.9543, 0.4116, 0.8092], ["Zr", 0.1345, 0.9629, 0.9349], ["Zr", 0.9766, 0.1488, 0.9297], ["O", 0.814, 0.6608, 0.964], ["Zr", 0.623, 0.1677, 0.805], ["O", 0.4684, 0.4744, 0.7184], ["Zr", 0.4419, 0.3109, 0.752], ["Zr", 0.994, 0.2858, 0.6913], ["O", 0.1068, 0.3594, 0.8318], ["Zr", 0.1454, 0.6462, 0.9415], ["Zr", 0.8367, 0.8766, 0.6947]]}, "definitions": "The barrier for holes is the channel's valence edge less the insulator's, and that for electrons is the insulator's conduction edge less the channel's. By our own rule, the glass's valence edge passes over one filled level for every 20 anions, which in oxides usually puts it 0.2 to 0.7 eV under the highest, and with nitrogen can put it further. Its conduction edge passes over up to as many empty levels that are spread over fewer than ten atoms.", "run_times": ["r²SCAN and HSE06 on the channel's crystal (8 atoms): 8 s on 16 vCPUs (Intel Xeon).", "melt, quench and vibrations of the glass with PET-MAD, 6 runs (104 atoms): 971 to 1,063 s each on 4 vCPUs (Intel Xeon).", "r²SCAN relaxation of the glass in the DFT code, 6 runs (104 atoms): 170 to 737 s each on 16 vCPUs (AMD EPYC, Intel Xeon).", "levels of the glass in the DFT code, once with HSE06 and twice with dielectric-dependent PBE0, 6 runs (104 atoms): 196 to 288 s each on 16 vCPUs (AMD EPYC).", "melt and quench of the insulator on the channel with PET-MAD, 10 runs (277 atoms): 1,264 to 1,665 s each on 16 vCPUs (AMD EPYC).", "r²SCAN relaxation of the stack in the DFT code, 10 runs (373 atoms): 171 to 679 s each on 16 vCPUs (AMD EPYC, Intel Xeon)."]}